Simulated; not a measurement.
{"formula": "V3ZnC", "space_group": "Cmcm", "property": "electric field gradients and quadrupole couplings", "method": {"name": "r²SCAN", "program": "dft", "known_error": "In our tests on 74 crystals, none a known magnet or with a U, 83 quadrupole couplings lay typically 10% from the measured ones, but small ones can be far off, and in four salts with nearly degenerate d orbitals Fe's Mössbauer splittings were mostly 1.6 to 3 times too large."}, "notes": ["The gradients are for atoms at rest. Vzz is the tensor's principal value of largest size. A coupling is the size of eQVzz/h, for the isotope's tabulated quadrupole moment Q (Stone, IAEA, INDC(NDS)-0833, 2021). A site's number counts its element's sites in the structure's order.", "The gradients are those of the magnetic state, whose order, uneven filling of the orbitals or slight distortion can give a site a gradient or an asymmetry that the structure's symmetry forbids. Where it makes a site's atoms differ, the largest is given. An NQR line leaves out the hyperfine field of that order, which would split it."], "caution": "Some of these results are doubtful; see the notes after them.", "values": {"sites": {"V1": {"Vzz_1e21_V_per_m2": -7.09, "asymmetry": 0.81, "Vzz_axis": "along c (towards a neighbouring C)", "isotope": "51V", "quadrupole_coupling_size_MHz": 8.92, "highest_NQR_line_MHz": 1.78}, "V2": {"Vzz_1e21_V_per_m2": 6.93, "asymmetry": 0.04, "Vzz_axis": "along c", "isotope": "51V", "quadrupole_coupling_size_MHz": 8.72, "highest_NQR_line_MHz": 1.87}, "Zn": {"Vzz_1e21_V_per_m2": 5.5, "asymmetry": 0.9, "isotope": "67Zn", "quadrupole_coupling_size_MHz": 16.2, "highest_NQR_line_MHz": 4.36}, "C": {"Vzz_1e21_V_per_m2": 0.58, "asymmetry": 0.07}}}, "structure": {"cell": {"a": 2.883, "b": 10.168, "c": 8.144}, "sites": [["V", "4c", 0, 0.0353, 0.25], ["V", "8f", 0, 0.369, 0.0301], ["Zn", "4c", 0, 0.7512, 0.25], ["C", "4a", 0, 0, 0]], "relaxed_in": "r²SCAN", "starting_structure": "a calculated one from the Alexandria database"}, "ground_state": {"method": "r²SCAN", "program": "dft", "energy_above_hull_meV_per_atom": 60, "magnetic_order": "antiferromagnetic", "kind_of_order_is_decided_in_this_method": false}, "notes_on_the_results": {"notes": ["By Löwdin's projections, V1's d orbitals hold 3.96 electrons, and dxy + dx²−y² − (dxz + dyz)/2 − dz² is −0.04, with z along the axis of Vzz; V2's d orbitals hold 4.01 electrons, and dxy + dx²−y² − (dxz + dyz)/2 − dz² is +0.08, with z along the axis of Vzz. These counts move charge from anions to cations, so they compare only between sites with like neighbours, and to about 0.03 electron. A positive imbalance makes Vzz more positive, but uneven p orbitals, which aren't counted, often outweigh it.", "At Zn and C, a coarser mesh of k-points may change the gradient by up to a quarter, or by 0.04 × 10²¹ V/m² where it is small.", "Where the asymmetry is near 1, Vzz's sign and axis say little.", "The remaining notes are on the crystal's structure and ground state.", "The magnetic order is undecided, since the lowest states are too close to rank with confidence. DFT often gives a metal weak moments that the real one lacks, so this one's may not be real."]}, "run_times": {"this_property": ["r²SCAN single point with electric field gradients, 2 runs (20 atoms, spin-polarised): 2.2 min (360 k-points) and 4.5 min (792 k-points) on 16 vCPUs (AMD EPYC).", "r²SCAN single point (20 atoms, 400 k-points, spin-polarised): 2.5 min on 16 vCPUs (AMD EPYC).", "Together these used 2.4 vCPU-hours."]}}